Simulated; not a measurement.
{"guest": "H", "face": "ε-TaN(10-11)", "about": "H on the face and between the atoms under it. That bears on whether it gathers at the face of a growing film of TaN, or is buried in it. The face was cut from the crystal with a = 5.21, c = 2.91 Å, with N outermost.", "coverage": "8 H atoms in the cell, or 9.5 on each nm². One goes under the face while the others stay on their sites.", "method": "Plane-wave PAW DFT in VASP 6.6.1, with its usual datasets at 450 eV. rev-vdW-DF2 made the structures, from the proposals of the learned potential PET-MAD. RPBE, BEEF-vdW and r²SCAN+rVV10 are single points on those, with all lengths scaled to each one's own lattice. The face is an ideal one, in a small cell with no other defect, and energies are electronic unless they say otherwise. The slab is Ta45N45, 11.6 Å thick with its lowest 33 atoms held, in a cell of 0.84 nm² by 25.2 Å. Its k-mesh is 2×2 shifted for structures and 4×4 shifted for energies, which are extrapolated from a Gaussian smearing of 0.2 eV, and have a dipole correction. The slab's runs have no spin, and each state was tested for a magnet from one start in rev-vdW-DF2. Against rev-vdW-DF2's, lengths are +0.8% in RPBE, +0.4% in BEEF-vdW, -0.2% in r²SCAN+rVV10. A depth is measured from the surface that a ball of radius 4 Å traces as it rolls over the film's nuclei. An atom is on the face where that is negative, shallow down to 2.15 Å, and deep from there to 4.3 Å.", "search": "PET-MAD relaxed 64 layers on the lone atom's sites, and DFT 3 of them. The layer is the lowest whose atoms all stay apart and on the face. The atom that goes under is PET-MAD's most weakly bound, among those whose removal moves no other by over 0.9 Å, if there are any. PET-MAD relaxed 480 starts of that atom, on the face and under it, and found 60 minima that leave the other atoms on their sites. DFT relaxed the lowest few of each zone. A zone's state is the lowest that ended there. Any structure in which whole planes of the film had slid was set aside, even if lower, since these values are for the unfaulted film. PET-MAD then tried 96 bands between near minima, and 48 pushes of the atom. A top is the highest saddle that DFT converged on the lowest route that was found between two states, and was followed down on both sides. A route may begin at any site on the face whose depth is less than −0.8 Å, since moves along the face are taken to be easier. A lower state or route may exist, and a hop this near the face needn't have the bulk's barrier.", "known_errors": ["Our check against measurements, mostly quoted ones, had only lone atoms in pure metals, with no halogen and only two on a lattice site. It added the interstitials' zero-point energies. For the deepest H's energy against the enthalpy of solution in the bulk, in 14 cases (H), rev-vdW-DF2 was off by a mean 0.11 eV (24% of their mean size), and by 21% in the changes between them, which met our mark. The first figure is 42% in RPBE, 52% in BEEF-vdW and 23% in r²SCAN+rVV10. For the face's state against the deepest, beside the enthalpy of segregation, in 15 cases (C, S, Si and H), rev-vdW-DF2 was off by a mean 0.29 eV (23% of their mean size), and by 56% in the changes between them, which missed our mark. The first figure is 25% in RPBE, 25% in BEEF-vdW and 30% in r²SCAN+rVV10. Those on a lattice site were off by 0.70 eV (50%) and 0.75 eV (79%), against measurements that we had marked beforehand as weak.", "For the barriers against measured ones, most of which are of diffusion in the bulk and were set beside the inner hop's, in 15 cases (C, H, N and O), rev-vdW-DF2 was off by a mean 0.24 eV (18% of their mean size), and by 34% in the changes between them, which missed our mark. The first figure is 17% in RPBE, 19% in BEEF-vdW and 19% in r²SCAN+rVV10.", "In random samples, the differences between a case's states and tops moved by a mean 0.01 eV (1% of their mean size) and at most 0.10 eV, in 174 cases, with two more k-points each way in rev-vdW-DF2. Lone atoms' formation energies then moved by a mean 0.01 eV (1% of their mean size) and at most 0.14 eV, in 171 cases. The Bader charges' grid wasn't tested.", "Our DFT code, a second code with its own datasets, differed on the energies between states and tops by a mean 0.02 eV (1% of their mean size) and at most 0.14 eV, in 122 cases, and in r²SCAN+rVV10 by a mean 0.02 eV (1% of their mean size) and at most 0.15 eV, in 122 cases. It didn't repeat the formation energies.", "On lattice sites, a larger slab moved those differences in rev-vdW-DF2 by a mean 0.11 eV (13% of their mean size) and at most 0.53 eV, in 18 cases, and the formation energies by a mean 0.09 eV (5% of their mean size) and at most 0.59 eV, in 20 cases.", "Between the atoms, a larger slab moved those differences in rev-vdW-DF2 by a mean 0.08 eV (4% of their mean size) and at most 0.37 eV, in 9 cases, and the formation energies by a mean 0.05 eV (4% of their mean size) and at most 0.20 eV, in 9 cases.", "With three times the starts, on the same potential, 1 of 119 states and 1 of 15 tops were new or over 0.05 eV lower."], "states": {"on the face": {"mean_formation_energy_eV": {"from": "½ H2, in the gas", "rev-vdW-DF2": -0.7, "RPBE": -0.55, "BEEF-vdW": -0.57, "r²SCAN+rVV10": -0.77, "range": "0.22 eV, 34% of their mean size", "signs": "agree"}, "in_rev-vdW-DF2": {"depth_Å": -1.03, "height_over_the_clean_face's_outermost_atoms_Å": 1.05, "nearest_neighbours_Å": {"N": [1.03]}, "nearest_other_guest_Å": 2.44, "bader_charge_e": 0.41, "largest_move_of_a_film_atom_Å": 0.21, "strain_energy_of_the_film_without_its_guests_on_the_structures_mesh_eV": 1.22, "wavenumbers_cm-1": "696 774 3266", "it_and_its_neighbours_Å": "H 0.00 0.00 1.05; N 0.24 -0.30 0.09; H 2.81 3.59 0.25; H -2.37 0.64 0.26; H 0.46 -4.02 0.50; H -1.69 -1.87 0.44; H 1.41 1.91 0.46; H -3.83 -0.99 0.51; H 1.83 -2.35 0.27"}}, "shallow": {"energy_over_that_on_the_face_eV": {"rev-vdW-DF2": 0.83, "RPBE": 0.91, "BEEF-vdW": 0.9, "r²SCAN+rVV10": 0.81, "range": "0.10 eV, 12% of their mean size", "signs": "agree"}, "in_rev-vdW-DF2": {"depth_Å": 1.43, "height_over_the_clean_face's_outermost_atoms_Å": -2.09, "nearest_neighbours_Å": {"Ta": [1.91, 1.94, 2.06, 2.07], "N": [2.28, 2.29, 2.3, 2.31]}, "nearest_other_guest_Å": 3.06, "bader_charge_e": -0.47, "largest_move_of_a_film_atom_Å": 0.13, "strain_energy_of_the_film_without_its_guests_on_the_structures_mesh_eV": 0.73, "wavenumbers_cm-1": "1173 1213 1523"}}, "deep": {"energy_over_that_on_the_face_eV": {"rev-vdW-DF2": 0.83, "RPBE": 0.91, "BEEF-vdW": 0.89, "r²SCAN+rVV10": 0.81, "range": "0.10 eV, 12% of their mean size", "signs": "agree"}, "in_rev-vdW-DF2": {"depth_Å": 2.97, "height_over_the_clean_face's_outermost_atoms_Å": -3.95, "nearest_neighbours_Å": {"Ta": [1.94, 1.94, 2.06, 2.11], "N": [2.31, 2.31, 2.31, 2.32]}, "nearest_other_guest_Å": 4.4, "bader_charge_e": -0.47, "largest_move_of_a_film_atom_Å": 0.14, "strain_energy_of_the_film_without_its_guests_on_the_structures_mesh_eV": 0.77, "wavenumbers_cm-1": "1172 1209 1475"}}}, "barriers": {"rates": "By transition-state theory for one atom, at kT/h over the highest in free energy of the top and the two states, with no tunnelling or count of equivalent paths. Only that atom vibrates, harmonically and as in rev-vdW-DF2, with modes under 50 cm⁻¹ raised to that. At a top it has the two modes across its own motion.", "°C": [200, 300, 400], "from the face to the shallow state": {"route": "PET-MAD's route has 6 saddles, of which DFT tried the highest 3. DFT tried the tops of 3 routes.", "inward": {"rev-vdW-DF2_zero_point_change_to_the_top_eV": -0.15, "rev-vdW-DF2_prefactor_at_300_°C_per_s": "1.0e+13"}, "top_in_rev-vdW-DF2": {"height_over_the_clean_face's_outermost_atoms_Å": 0.08, "nearest_neighbours_Å": {"N": [1.32], "Ta": [1.94]}, "nearest_other_guest_Å": 2.75, "bader_charge_e": 0.05, "largest_move_of_a_film_atom_Å": 0.13, "strain_energy_of_the_film_without_its_guests_on_the_structures_mesh_eV": 0.76, "wavenumbers_cm-1": "804 1488", "it_and_its_neighbours_Å": "H 0.00 0.00 0.08; N 0.66 0.68 -0.84; Ta 0.08 -1.41 -1.25; H -0.16 4.90 0.24; H 4.15 2.00 0.28; H -2.45 -2.59 0.50; H -4.66 -0.13 -0.07; H -1.59 3.27 0.49; H 2.69 0.34 0.48; H -0.36 -3.05 -0.07"}, "minima_on_its_two_sides_in_rev-vdW-DF2": {"outer": {"is": "with a further guest on another site", "depth_Å": -0.91, "eV_against_the_top_on_the_structures_mesh": -0.57}, "inner": {"is": "with a further guest on another site", "depth_Å": -1.25, "eV_against_the_top_on_the_structures_mesh": -2.12}}}, "from the shallow state to the deep state": {"route": "PET-MAD's route has 8 saddles, of which DFT tried the highest 2. DFT tried the tops of 3 routes.", "inward": {"no_single_barrier_or_rate": "On PET-MAD the route passes a minimum 0.6 eV under this state, at a depth of -1.4 Å, from which it has to climb 2.8 eV. If it is that deep, it would hold the atom, and the top's height wouldn't give the time that this way takes.", "top_over_this_state_eV": {"rev-vdW-DF2": 2.16, "RPBE": 2.05, "BEEF-vdW": 2.13, "r²SCAN+rVV10": 2.25, "range": "0.20 eV, 9% of their mean size"}}, "outward": {"barrier_eV": {"rev-vdW-DF2": 2.15, "RPBE": 2.05, "BEEF-vdW": 2.14, "r²SCAN+rVV10": 2.24, "range": "0.19 eV, 9% of their mean size"}, "rev-vdW-DF2_zero_point_change_to_the_top_eV": -0.04, "rev-vdW-DF2_prefactor_at_300_°C_per_s": "1.2e+13", "log10_rate_constant_per_s": {"rev-vdW-DF2": [-9.5, -5.5, -2.7], "RPBE": [-8.4, -4.6, -1.9], "BEEF-vdW": [-9.4, -5.4, -2.6], "r²SCAN+rVV10": [-10.4, -6.3, -3.3], "range": [2.0, 1.7, 1.4]}}, "top_in_rev-vdW-DF2": {"depth_Å": 1.35, "height_over_the_clean_face's_outermost_atoms_Å": -2.36, "nearest_neighbours_Å": {"N": [1.09]}, "nearest_other_guest_Å": 2.78, "bader_charge_e": 0.27, "largest_move_of_a_film_atom_Å": 0.14, "strain_energy_of_the_film_without_its_guests_on_the_structures_mesh_eV": 0.89, "wavenumbers_cm-1": "932 2244", "it_and_its_neighbours_Å": "H 0.00 0.00 -2.36; N 0.05 -0.95 -1.81; H 0.81 0.42 0.27; H -4.39 -2.53 0.30; H 4.59 1.71 0.51; H 2.39 4.22 -0.06; H -0.61 -1.23 0.49; H 0.26 4.66 0.49; H -3.50 3.33 0.26"}, "minima_on_its_two_sides_in_rev-vdW-DF2": {"outer": {"is": "shallow", "depth_Å": 0.67, "eV_against_the_top_on_the_structures_mesh": -2.18}, "inner": {"is": "deep", "depth_Å": 2.98, "eV_against_the_top_on_the_structures_mesh": -2.14}}}}, "run_times": ["rev-vdW-DF2 single points on a crystal at several volumes in VASP (6 atoms): 472 s on 16 vCPUs (AMD EPYC).", "RPBE single points on a crystal at several volumes in VASP (6 atoms): 100 s on 16 vCPUs (AMD EPYC).", "BEEF-vdW single points on a crystal at several volumes in VASP (6 atoms): 478 s on 16 vCPUs (AMD EPYC).", "r²SCAN+rVV10 single points on a crystal at several volumes in VASP (6 atoms): 345 s on 16 vCPUs (Intel Xeon).", "a search with the learned potential PET-MAD, 9 runs (90 to 98 atoms): 22 to 5,975 s each on 16 vCPUs (AMD EPYC).", "rev-vdW-DF2 relaxation of a slab in VASP, with the learned potential PET-MAD choosing the steps, 17 runs (90 to 98 atoms): 564 to 1,528 s each on 16 vCPUs (AMD EPYC, Intel Xeon).", "rev-vdW-DF2 single point on a slab in VASP, with Bader's charges by critic2, 11 runs (90 to 98 atoms): 766 to 1,606 s each on 16 vCPUs (AMD EPYC, Intel Xeon).", "RPBE, BEEF-vdW and r²SCAN+rVV10 single points on a slab in VASP, 6 runs (90 to 98 atoms): 4,066 to 6,222 s each on 16 vCPUs (AMD EPYC, Intel Xeon).", "rev-vdW-DF2 test for spin in VASP (90 atoms): 1,275 s on 16 vCPUs (Intel Xeon).", "rev-vdW-DF2 test for spin, force constants of a guest, and single point without it in VASP, 5 runs (98 atoms): 1,581 to 3,064 s each on 16 vCPUs (AMD EPYC, Intel Xeon).", "rev-vdW-DF2 search for a saddle in VASP, with the learned potential PET-MAD choosing the steps, 10 runs (98 atoms): 937 to 1,849 s each on 16 vCPUs (AMD EPYC, Intel Xeon).", "rev-vdW-DF2 relaxations from a saddle's two sides in VASP, with the learned potential PET-MAD choosing the steps, 3 runs (98 atoms): 2,376 to 3,356 s each on 16 vCPUs (AMD EPYC, Intel Xeon).", "rev-vdW-DF2 relaxation of a molecule, and its single points in four functionals, in VASP (2 atoms): 132 s on 16 vCPUs (AMD EPYC)."]}